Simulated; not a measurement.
{"molecule": "LuBr", "what": "The cross section and rate for the ionisation of lutetium monobromide by electrons, with its polarisability, in the gas", "formula": "BrLu", "about": "Each species is calculated as one molecule in vacuum, in its lowest form found. Molecules are chosen to fill series, and some have never been made.", "series": ["The ions of MBr, in the gas", "The ions of LuX, in the gas", "The ions of LuBrₙ, in the gas"], "method": {"structure": "The lowest form found of the neutral, a singlet, from starts that the learned potential OrbMol-v2 proposed. It was relaxed in ωB97X-D3(BJ), in PySCF.", "cross_section": "The binary-encounter-Bethe (BEB) model of Kim and Rudd (Phys. Rev. A 50, 3954), a formula with no fitted constant, on the binding and kinetic energies of Hartree–Fock orbitals from PySCF 2.15.1. Those are in def2-TZVP. The level with the largest share (99%) of the orbital that ωB97X-D3(BJ)'s ion lacks is moved to ωB97M-V's vertical ionisation energy, as is any that lies above that, and the others keep Hartree–Fock's energies, which are often too deep. The rates depend strongly on those levels, so they're rougher than the peak. It's the total over all the ions that a collision gives, but leaves out excitation followed by autoionisation. Orbitals of like energies are listed together. Atoms beyond Ne have that basis uncontracted, and SBKJC core potentials, after Huo and Kim (Chem. Phys. Lett. 319, 576). Ionisation from those cores is left out. Lu has def2's core potential.", "on_G₀W₀'s_levels": "The same sum, on ωB97X-D3(BJ)'s orbitals in that basis, with their binding energies from PySCF's G₀W₀ (density-fitted, by analytic continuation), and with no level moved. Each estimates a band of the photoelectron spectrum, without spin–orbit coupling, though beyond about 20 eV a real band often breaks up into satellites. Levels that DFT puts deeper than 40 eV only keep DFT's energies, and are marked so. A level's make-up is Löwdin's, in the free atoms' orbitals.", "dipole_and_polarisability": "ωB97M-V without its VV10 term, in PySCF, with all electrons in x2c-TZVPPall and diffuse functions. The polarisability is the electronic part alone, from the dipole in small static fields."}, "checks_against_measurements": ["On 1 measured peak cross section of a transition metal's compound, BEB on Hartree–Fock's levels is off by 0.30 Å² (2.0%), but that is too few to judge. BEB on G₀W₀'s levels is off by 9.7%.", "The rates, and the cross sections away from the peak, aren't checked.", "On 23 measured first photoelectron bands of transition metals' compounds (mostly closed shells), G₀W₀ is off by a mean of 0.25 eV (2.6%) and at most 0.7 eV, which passes the limit of 5% that was set beforehand. Their deeper levels aren't checked.", "On 16 measured polarisabilities (of hydrides, halides, three metallocenes and OsO4), ωB97M-V is off by a mean of 0.31 Å³ (3.6%), which passes the limit of 6% that was set beforehand, as do its trends. It had no case like this one, so this counts as unchecked."], "vertical_ionisation_energy_eV": {"ωB97M-V": 7.24, "PBE0-D3(BJ)": 6.96, "r²SCAN-D4": 6.82, "B2GP-PLYP-D3(BJ)": 7.01, "CCSD(T)": 7.09}, "Hartree–Fock_orbitals_[binding_eV,kinetic_eV,electrons]": [[6.6, 17.9, 2, "moved to the ionisation energy"], [11.2, 18.2, 4], [12.3, 24.5, 2], [25.8, 849.6, 14], [27.1, 35.6, 2], [40.4, 100.2, 6], [76.2, 104.3, 2], [182.6, 688.7, 10], [370.1, 289.8, 6], [555.4, 230.6, 2]], "BEB_cross_section_Å²": {"8 eV": 0.31, "10 eV": 1.12, "12 eV": 2.0, "15 eV": 3.79, "20 eV": 5.94, "30 eV": 8.03, "50 eV": 9.15, "70 eV": 9.05, "100 eV": 8.43, "200 eV": 6.48, "500 eV": 3.95, "1000 eV": 2.54}, "its_peak": {"eV": 56, "Å²": 9.18}, "BEB_rate_coefficient_for_Maxwellian_electrons_m³_per_s": {"kT = 2 eV": {"value": 1.2e-15, "with_the_methods'_highest_and_lowest_ionisation_energies": [1.2e-15, 1.6e-15]}, "kT = 3 eV": {"value": 6.1e-15, "with_the_methods'_highest_and_lowest_ionisation_energies": [6.1e-15, 7.3e-15]}, "kT = 5 eV": {"value": 2.6e-14, "with_the_methods'_highest_and_lowest_ionisation_energies": [2.6e-14, 2.9e-14]}, "kT = 10 eV": {"value": 9.3e-14, "with_the_methods'_highest_and_lowest_ionisation_energies": [9.3e-14, 1e-13]}}, "on_G₀W₀'s_levels": {"G₀W₀_levels_[binding_eV,kinetic_eV,electrons,make-up]": [[7.0, 22.2, 2, "81% Lu 6s"], [10.7, 19.7, 4, "91% Br 4p"], [11.6, 27.2, 2, "84% Br 4p"], [17.7, 853.3, 14, "100% Lu 4f"], [23.2, 16.4, 2, "90% Br 4s"], [37.6, 102.5, 6, "99% Lu 5p"], [68.7, 108.0, 2, "100% Lu 5s", "DFT's"], [158.4, 696.5, 10, "100% Lu 4d", "DFT's"], [335.2, 287.2, 6, "100% Lu 4p", "DFT's"], [515.0, 231.0, 2, "100% Lu 4s", "DFT's"]], "BEB_cross_section_Å²": {"8 eV": 0.369, "10 eV": 1.13, "12 eV": 2.18, "15 eV": 4.03, "20 eV": 6.22, "30 eV": 8.58, "50 eV": 9.92, "70 eV": 9.88, "100 eV": 9.27, "200 eV": 7.25, "500 eV": 4.54, "1000 eV": 2.97}, "its_peak": {"eV": 58, "Å²": 9.98}, "BEB_rate_coefficient_for_Maxwellian_electrons_m³_per_s": {"kT = 2 eV": 1.3e-15, "kT = 3 eV": 6.5e-15, "kT = 5 eV": 2.7e-14, "kT = 10 eV": 1e-13}, "agreement": "Its first level, at 7.04 eV, is 3% below ωB97M-V's vertical ionisation energy. Its peak is 9% above that on Hartree–Fock's levels, and its rate at kT = 3 eV is 7% above theirs."}, "in_ωB97M-V": {"dipole_moment_D": 2.81, "mean_polarisability_Å³": 16.6}, "atoms_in_ωB97X-D3(BJ)_Å": "Lu 0.000 0.000 0.000; Br 0.340 0.879 2.332", "run_times": ["ωB97X-D3(BJ) relaxations of a neutral species, with its vibrations, and its single points in four functionals and with spin–orbit coupling, and its ions at that structure, its Hartree–Fock orbitals and its dipole in small fields, in PySCF (2 atoms): 456 s on 4 vCPUs (AMD EPYC).", "ωB97X-D3(BJ) single points of a neutral and its cation, with the neutral's Hartree–Fock orbitals and G0W0 levels, in PySCF (2 atoms): 69 s on 4 vCPUs (AMD EPYC)."]}